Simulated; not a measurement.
{"formula": "Ni2IrCu2Zn2", "space_group": "C2/m", "property": "optical response and colour of a metal", "method": {"name": "r²SCAN", "program": "dft", "known_error": "In our tests on 21 metals, its reflectance near 633 nm missed the measured one by 4 percentage points in the median, but by 19 to 28 in copper, TiN and AuAl₂, and in an earlier test by 38 in VN."}, "notes": ["The spectrum is that of independent particles, without local fields or spin–orbit coupling. The free electrons' damping isn't calculated, but taken as 0.1 eV. The transitions between bands are smeared by 0.1 eV, and their lifetimes, which would smooth peaks and dips, are left out.", "A reflectance is a flat surface's at normal incidence, and the colour is that of its mirror reflection in daylight. They and ε are means over polarisations. The film is free-standing and has that mean ε, and the sunlight is AM1.5G. The sphere is far smaller than the wavelength, and a value for a range is a mean over photon energy.", "r²SCAN puts the filled d bands of Cu too high, so any transitions from them begin too low, in a true metal by some tenths of an eV.", "The lowest plasmon is taken as the first energy at which ε₁ rises through zero with an ε₂ under 2, or under 5 if that zero is sharp. The strongest peak of energy loss can lie far higher. Over 8 eV ε₁ often grazes zero, so the plasmon can be many eV wide, and another zero could have counted. Its energy hasn't been tested against measurement."], "structure": {"cell": {"a": 8.036, "b": 3.69, "c": 5.758, "beta": 98.16}, "sites": [["Ni", "4i", 0.2832, 0, 0.8563], ["Ir", "2a", 0, 0, 0], ["Cu", "4i", 0.1453, 0, 0.433], ["Zn", "4i", 0.425, 0, 0.2803]], "relaxed_in": "r²SCAN", "starting_structure": "a calculated one from the Alexandria database"}, "values": {"unscreened_plasma_energy_of_free_electrons_eV": 4.27, "least_unscreened_plasma_energy_over_polarisations_eV": 3.43, "polarisation_of_plasmon_and_onset": "in the direction in which the crystal conducts best", "lowest_plasmon_eV": 14.45, "interband_onset_eV": null, "reflectance_percent": {"450 nm": 61, "550 nm": 62, "633 nm": 66, "650 nm": 66}, "permittivity_at_633_nm": {"ε1": -10, "ε2": 24}, "interband_ε2": {"0.5 eV": 90, "0.75 eV": 55, "1 eV": 41, "1.25 eV": 39, "1.5 eV": 36, "2 eV": 23, "3 eV": 12, "5 eV": 7.0}, "plasmonic_quality_−ε1/ε2_at_633_nm": 0.43, "colour_CIELAB": {"L*": 83, "a*": 1, "b*": 2, "C*": 2}, "sunlight_absorbed_by_an_opaque_piece_percent": 34, "daylight_through_a_10_nm_film_percent": 21, "width_of_hyperbolic_range_eV": 0.0, "absorption_of_a_small_sphere_in_water_um2_per_um3": {"400 to 700 nm": 15, "700 to 1350 nm": 3.7}, "mean_interband_ε2_from_800_to_2500_nm": 48}, "ground_state": {"method": "r²SCAN", "program": "dft", "energy_above_hull_meV_per_atom": 67, "magnetic_order": "none"}, "notes_on_the_results": {"notes": ["The free electrons' plasma energy is 4.27 eV (4.9 along b, 4.4 at 23° from c and 3.4 at 31° from a). The plasmon is given for light polarised in the direction in which the crystal conducts best. That polarisation's ε₁ first rises through zero at 4.40 eV, but with an ε₂ of 6.7 that is too damped to count as a plasmon. The lowest zero that is sharp, or has little loss, is the plasmon at 14.45 eV.", "For light polarised in the direction in which the crystal conducts best, the ε₂ of the transitions between bands is already over 1 at 0.3 eV, the lowest energy that is looked at, so no onset is given. A clear window, in which it stays under 1 just above the plasmon, is looked for only where the plasmon lies under 5 eV.", "At 633 nm, depending on the polarisation, the reflectance runs from 63 to 68%, a contrast of 5 points.", "The absorption of a small sphere of it in water has no strong, clear peak between 0.5 and 5 eV, but rises to 65 μm² per μm³ by 5 eV. The sphere's plasmon needs ε₁ near −3.5 and a small ε₂.", "From 4.40 eV to 5.73 eV, ε₁ is negative for one polarisation and positive for another, and that is the widest of several such stretches. But to count as hyperbolic it has to be larger in size than ε₂ in both, and no such range is 0.05 eV wide. Within that stretch it comes nearest at 5.27 eV, where ε is −1.6 + 6.6i at 38° from a and 1.7 + 6.8i at 46° from c."]}, "run_times": {"this_property": ["r²SCAN single point with independent-particle optics (7 atoms, 768 k-points, 192-point k-mesh for the optics, 102 bands, k·p interpolation between the k-points): 2.2 min on 4 vCPUs (Intel Xeon)."]}}